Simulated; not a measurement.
{"formula": "HgTe", "space_group": "F-43m", "property": "pair of antisites", "of": {"defect": "Hg and Te on each other's sites", "charge": 0}, "method": {"name": "r²SCAN+rVV10 supercell, relaxed in a fixed cell", "program": "dft", "known_error": "It wasn't checked against measurement; in seven tests a larger cell changed it by up to 0.34 eV, and may change it by more where the two atoms aren't neighbours or leave their sites."}, "notes": ["Two nearby atoms of unlike elements, from among Hg and Te, were exchanged in a supercell of 54 atoms that repeats every 13.8 Å, and all atoms were relaxed in the fixed cell.", "The values leave out spin–orbit coupling."], "caution": "Some of these results are doubtful; see the notes after them.", "values": {"energy_to_exchange_two_nearby_atoms_eV": 2.82}, "structure": {"cell": {"a": 6.526}, "sites": [["Hg", "4a", 0, 0, 0], ["Te", "4c", 0.25, 0.25, 0.25]], "relaxed_in": "r²SCAN+rVV10", "starting_structure": "a measured one from the Crystallography Open Database"}, "ground_state": {"method": "r²SCAN+rVV10", "program": "dft", "energy_above_hull_meV_per_atom": 0, "magnetic_order": "none"}, "notes_on_the_results": {"notes": ["The pair is Hg–Te (2.83 Å), whose exchange takes 2.82 eV.", "The mean distance to the atoms that were nearest to each site goes from 2.83 to 2.95 Å with Te on Hg's site and from 2.83 to 2.80 Å with Hg on Te's site. Besides, 1 Te and 1 Hg move by 0.7 Å.", "The defect shifts the Fermi level of so small a cell, so the energy can lie 0.5 eV above a lone defect's.", "A learned potential (PET-OMat) gave DFT its first guess, and found no other low minimum by pushing the atoms around this pair, leaving aside any in which it goes back.", "The remaining notes are on the crystal's structure and ground state.", "The ground state's bands, in r²SCAN+rVV10, touch or overlap only slightly, and that functional can close a real gap."]}, "run_times": {"this_property": ["The learned potential PET-OMat, relaxations of a supercell with an antisite pair (54 atoms, 1 defect position): 34 s on 16 vCPUs (AMD EPYC).", "r²SCAN+rVV10 relaxation in a fixed cell, 2 runs (54 atoms, 2×2×2 k-mesh): 3.6 min (4 steps) and 5.7 min (6 steps) on 16 vCPUs (AMD EPYC).", "r²SCAN+rVV10 single point, 2 runs (2 atoms): 3 s (6×6×6 k-mesh) and 8 s (15×15×15 k-mesh) on 4 vCPUs (Intel Xeon).", "r²SCAN+rVV10 single point, 2 runs (54 atoms, 5×5×5 k-mesh): 4.6 to 12 min each on 16 vCPUs.", "Together these used 7.0 vCPU-hours.", "Its runs, timed or not, include those on the perfect crystal."]}}